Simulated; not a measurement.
{"series": "Interstitials at the Frank partial of interstitial type (Te core) in CdTe", "what_changes": "the defect", "about": "These values are gathered from the members' own records, and the series may have further members that aren't given here. A pair of members is compared in the methods that have both. The methods disagree on it if two put it in opposite orders, each by more than any stated margin, and it's otherwise too close to tell if one is within that margin. Signs are counted likewise. A percentage is null where the mean size is within the margin. Agreement between methods doesn't show that they're right.", "quantities": [{"quantity": "the binding energy at the best place found, with the Fermi level at mid-gap unless a note says otherwise, in eV (positive for attraction)", "methods_and_checks": ["Plane-wave PAW DFT, on periodic arrays of dislocations 1 to 4 nm apart. r²SCAN relaxed the structures, and the other methods are single points. This kind of calculation missed its small check against measurements. In Si, r²SCAN binds neutral O 44% and neutral B 90% more strongly than measured, and neutral Au 53% more weakly, though measurements average over sites. A weaker check of sites, mostly against images of nitride alloys, passed with 9 of 10: in eight cases in GaN, AlN and diamond (four from one experiment) r²SCAN puts the solute on the observed side of the core, as its size alone would, and in GaN it picks the dislocation that gathers more Al, but not the one that gathers more Mg. Binding energies in other hosts, and the charge levels, are unchecked."], "members": [{"member": "H", "note": "Its charge is +1 at the core and +1 in the perfect crystal. Its record lists doubts.", "r²SCAN": 0.6, "HSE06": 0.65, "dielectric-dependent r²SCAN hybrid": 0.66}, {"member": "Li", "note": "Its charge is +1 at the core and +1 in the perfect crystal. Its record lists doubts.", "r²SCAN": 0.55, "HSE06": 0.6, "dielectric-dependent r²SCAN hybrid": 0.61}, {"member": "Na", "note": "Its charge is +1 at the core and +1 in the perfect crystal. Its record lists doubts.", "r²SCAN": 0.88, "HSE06": 0.92, "dielectric-dependent r²SCAN hybrid": 0.94}, {"member": "Cl", "note": "Its charge is +1 at the core and −1 in the perfect crystal. Its record lists doubts.", "r²SCAN": 1.63, "HSE06": 1.89, "dielectric-dependent r²SCAN hybrid": 1.66}, {"member": "Cu", "note": "Its charge is +1 at the core and +1 in the perfect crystal. Its record lists doubts.", "r²SCAN": 1.04, "HSE06": 1.08, "dielectric-dependent r²SCAN hybrid": 1.08}, {"member": "Ag", "note": "Its charge is +1 at the core and +1 in the perfect crystal. Its record lists doubts.", "r²SCAN": 0.79, "HSE06": 0.85, "dielectric-dependent r²SCAN hybrid": 0.85}], "agreement": {"margin": 0.03, "all methods": {"on_each_member's_sign": {"agree": 6, "disagree": 0}, "on_each_pair's_order": {"agree": 15, "disagree": 0}}, "HSE06 against r²SCAN": {"on_each_member's_sign": {"agree": 6, "disagree": 0}, "on_each_pair's_order": {"agree": 15, "disagree": 0}, "mean_difference": 0.0833, "mean_absolute_difference_as_percent_of_the_mean_size": 9.1, "mean_absolute_difference_in_changes_between_members_as_percent_of_their_mean_size": 17.0}, "dielectric-dependent r²SCAN hybrid against r²SCAN": {"on_each_member's_sign": {"agree": 6, "disagree": 0}, "on_each_pair's_order": {"agree": 15, "disagree": 0}, "mean_difference": 0.0517, "mean_absolute_difference_as_percent_of_the_mean_size": 5.6, "mean_absolute_difference_in_changes_between_members_as_percent_of_their_mean_size": 3.1}}}]}